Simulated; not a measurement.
{"conductor": "Cu (fcc)", "grain_boundary": "asymmetric 52.2° boundary (3 -4 0)/(2 -11 10) (Σ75)", "guest": "O", "series": ["O at the asymmetric 52.2° boundary (3 -4 0)/(2 -11 10) (Σ75) of Cu (fcc)", "4.17 guests per nm² at the asymmetric 52.2° boundary (3 -4 0)/(2 -11 10) (Σ75) of Cu (fcc)"], "method_of_the_energies": "Plane-wave PAW DFT in our DFT code, at 0 K, without vibrations or spin–orbit coupling. The periodic cell has 257 atoms, and two boundaries about 15 Å apart, which an inversion makes alike. r²SCAN relaxed its atoms (to 0.015 eV/Å, on a coarser mesh, and without the program's test for saddles) and its third vector. The energies are single points on a mesh of 20 k-points in the whole zone, in a single layer along the normal, with a Gaussian smearing of 0.15 eV extrapolated to none, and with the search for lower electronic states on. Those in PBEsol and RPBE are on r²SCAN's structures, scaled evenly to each method's own bulk volume. The plane waves fade out smoothly around 540 eV in r²SCAN, 510 eV in PBEsol and 510 eV in RPBE. The segregation energy is the mean cost of moving a guest to the boundary from the perfect crystal, so a negative one favours the boundary. In the perfect crystal the guest has the lowest of 3 forms that r²SCAN relaxed, in holes that a learned potential proposed or in an atom's place. That cell is fixed, and has 144 sites and 78 k-points. Any of the host's atoms that are gained or lost count at the bulk's energy. The clean boundary has the same cutoffs and k-points.", "method_of_the_resistance": "Landauer transmission at zero bias between two semi-infinite perfect crystals, from plane-wave PAW DFT in our DFT code, in r²SCAN, PBEsol and LAK (the meta-GGA of Lebeda, Aschebrock and Kümmel), all on one structure. The junction's potential comes from a slab of 382 atoms, with about 15 Å or more of each crystal, k-points that span 38 Å or more, a Gaussian smearing of 0.1 eV and no search for lower electronic states. Each crystal's potential comes from a bulk run of its own. The plane waves fade out smoothly around 540 eV in r²SCAN, 510 eV in PBEsol and 570 eV in LAK. The conductance per area, G, is averaged over the electrons' energies at 300 K, with the atoms at rest, and is summed over 62 inequivalent k-points in r²SCAN, on a fixed mesh of 12×10. With G₁ and G₂ the perfect crystals' ballistic conductances, the specific resistance is 1/G − (1/G₁ + 1/G₂)/2, a formula that takes the arriving electrons' directions to be randomised. 1 fΩ m² is 10⁻¹⁵ Ω m². The junction is one boundary of the periodic cell, cut midway to the next on each side, and not relaxed again. The program's second, refined self-consistent run was left out.", "structure_found_by": "The clean boundary is the lowest that r²SCAN relaxed after a search on learned potentials. Each of its repeats was given 4 guests. 2 independent searches, and one more from their best, made 3,639 trials on the learned NEP89 and PET-MAD-XS, many with annealing, that varied the guests' places and the host's atoms. The learned PET-MAD ranked the best, and another learned potential annealed the lowest again. r²SCAN relaxed 10 candidates, and this is the lowest that ended soundly, as the relaxation's mesh ranked them. No larger repeat was tried, and the search kept the boundary to a layer about 10 Å thick. The host could rebuild, so the added resistance includes any change of the host's own form, and the segregation energy any gain that the clean boundary's search had missed.", "tests": "For three lone O and C atoms at such boundaries in Ru and Cu, finer meshes at the boundary changed the segregation energy by at most 0.025 eV (2.5%). A finer sum over k-points, with 15 Å of each crystal in place of 11, changed the added resistance by at most 3% of itself. Thicker grains weren't tested with a guest. Without one, grains about 1.7 times as thick changed the resistance by 7% in MoSi2, by 4% in Cu and by under 2% in seven other conductors. On 15 ordered grain boundaries in 11 conductors, 25 Å of each crystal in the slab changed the resistance by at most 0.5%. As a second code, SIESTA with TBtrans repeated 21 of our smaller general boundaries and faults in PBEsol, on the same structures and by the same formula. Of those, 9 had guests, and all were drawn at random. Our DFT code's whole resistance differed from SIESTA's by a median 0.9%, and by at most 19%.", "lab_check": "We found no usable measurement of what a known amount of an impurity adds to a boundary's resistance. On elemental metals' clean boundaries this method missed its lab check, as in earlier studies, since real polycrystals resisted up to several times as much. These energies haven't been compared with measurements.", "geometry": {"chosen": "At random, from the boundaries with unlike planes on the two sides that fit a small periodic cell, are turned by over 15° and lie over 10° from a symmetric one, leaving out those near Σ3 to Σ11. It stands for a general boundary, but isn't a draw from a real film's.", "lower grain": {"plane": "(3 -4 0)", "along_x": "[4 3 1]"}, "upper grain": {"plane": "(2 -11 10)", "along_x": "[5 0 -1]"}, "disorientation_deg": 52.2, "that_smallest_equivalent_rotation's_axis_from_the_boundary's_normal_deg": 90, "sigma": 75, "largest_strain_of_either_grain_in_the_plane_percent": 0.0, "r²SCAN_lattice_constants_A": [3.576, 3.576, 3.576]}, "doubts": ["Some of these results are doubtful; see the notes after them."], "guests_per_nm2": 4.17, "segregation_energy_eV": {"r²SCAN": -1.32, "PBEsol": -1.32, "RPBE": -1.13}, "resistance": {"r²SCAN": {"specific_resistance_fOhm_m2": 0.68, "conductance_per_fOhm_m2": 0.6511, "perfect_crystal's_ballistic_conductance_per_fOhm_m2": 1.17, "percent_of_channels_reflected": 44.3, "percent_that_must_reflect_for_want_of_a_channel_at_the_same_wavevector_of_this_cell": 3.0, "change_in_the_resistance_on_every_other_k_point_percent": -0.2}, "PBEsol": {"specific_resistance_fOhm_m2": 0.657, "conductance_per_fOhm_m2": 0.6613, "perfect_crystal's_ballistic_conductance_per_fOhm_m2": 1.17, "percent_of_channels_reflected": 43.4, "percent_that_must_reflect_for_want_of_a_channel_at_the_same_wavevector_of_this_cell": 3.0, "change_in_the_resistance_on_every_other_k_point_percent": -0.2}, "LAK": {"specific_resistance_fOhm_m2": 0.698, "conductance_per_fOhm_m2": 0.643, "perfect_crystal's_ballistic_conductance_per_fOhm_m2": 1.17, "percent_of_channels_reflected": 44.9, "percent_that_must_reflect_for_want_of_a_channel_at_the_same_wavevector_of_this_cell": 3.0, "change_in_the_resistance_on_every_other_k_point_percent": -0.3}}, "its_range_across_methods_as_percent_of_their_mean": 6.0, "resistivity_that_one_such_boundary_across_a_line_every_10_nm_would_add_uOhm_cm": {"r²SCAN": 6.8, "PBEsol": 6.57, "LAK": 6.98}, "the_clean_boundary": {"r²SCAN_energy_J_m2": 0.93, "specific_resistance_fOhm_m2": {"r²SCAN": 0.196, "PBEsol": 0.195, "LAK": 0.202}}, "added_resistance": {"fOhm_m2": {"r²SCAN": 0.484, "PBEsol": 0.462, "LAK": 0.496}, "as_percent_of_the_clean": {"r²SCAN": 247.0, "PBEsol": 236.5, "LAK": 245.8}, "agreement": "Every method has the resistance rise.", "fOhm_m2_on_every_other_k_point": {"r²SCAN": 0.48, "PBEsol": 0.458, "LAK": 0.492}}, "the_boundary": {"about": "In r²SCAN, against the perfect crystal with as many atoms. An atom is disturbed if its dozen or so nearest neighbours lie, as a root mean square, over 0.25 Å from their places on either side. Those counts, the distances and the holes are of the host's atoms alone. A guest's neighbours reach to 1.25 times its shortest bond to another element, allowing for the atoms' sizes.", "guests": [{"height_over_the_boundary's_plane_A": 0.1, "neighbours_A": [["Cu", 1.97], ["Cu", 2.0], ["Cu", 2.03], ["Cu", 2.09]], "Voronoi_volume_A3": 10.2, "Bader_charge_e": -1.12}, {"height_over_the_boundary's_plane_A": 0.5, "neighbours_A": [["Cu", 1.97], ["Cu", 2.0], ["Cu", 2.0], ["Cu", 2.0], ["Cu", 2.03]], "Voronoi_volume_A3": 10.1, "Bader_charge_e": -1.13}, {"height_over_the_boundary's_plane_A": 0.0, "neighbours_A": [["Cu", 1.9], ["Cu", 1.98], ["Cu", 2.04], ["Cu", 2.05], ["Cu", 2.08]], "Voronoi_volume_A3": 9.9, "Bader_charge_e": -1.11}, {"height_over_the_boundary's_plane_A": 0.0, "neighbours_A": [["Cu", 1.91], ["Cu", 1.95], ["Cu", 1.95], ["Cu", 1.98]], "Voronoi_volume_A3": 10.2, "Bader_charge_e": -1.1}], "the_guest_in_the_bulk": {"sort": "an added atom", "neighbours_A": [["Cu", 1.96], ["Cu", 1.96], ["Cu", 1.97], ["Cu", 1.97], ["Cu", 1.97], ["Cu", 1.97]], "Voronoi_volume_A3": 7.6, "Bader_charge_e": -1.17}, "with_the_guests": {"repeat's_area_A2": 95.9, "excess_volume_A3_per_A2": 0.55, "disturbed_atoms_per_nm2": 39.6, "thickness_of_their_layer_A": 6.7, "change_in_pairs_within_3.05_A_per_nm2": {"Cu–Cu": -28.2}, "shortest_distances_A": {"Cu–Cu": {"here": 2.33, "in_the_bulk": 2.53}}, "roomiest_hole's_distance_to_its_atoms_A": {"here": 2.23, "in_the_bulk": 1.79}}, "clean": {"repeat's_area_A2": 95.9, "excess_volume_A3_per_A2": 0.21, "disturbed_atoms_per_nm2": 38.6, "thickness_of_their_layer_A": 5.9, "change_in_pairs_within_3.05_A_per_nm2": {"Cu–Cu": -10.4}, "shortest_distances_A": {"Cu–Cu": {"here": 2.29, "in_the_bulk": 2.53}}, "roomiest_hole's_distance_to_its_atoms_A": {"here": 2.0, "in_the_bulk": 1.79}}}, "structure": {"repeat_in_the_plane_A": [[9.1162, 0.0, 0.0], [2.1037, 10.5187, 0.0]], "lower_crystal": {"fills_the_heights_below_A": -0.179, "vectors_A": [[0.7012, 3.5062, 0.0], [-8.415, 3.5062, 0.0], [-2.4544, 0.4909, 0.3576]], "atoms_A": [["Cu", 0.0, 0.0, 0.0]]}, "atoms_between_A": [["Cu", 0.7, 3.501, -0.016], ["Cu", 0.0, 0.0, 0.0], ["Cu", 1.404, 7.017, 0.016], ["Cu", 7.369, 3.997, 0.376], ["Cu", 6.663, 0.492, 0.386], ["Cu", 8.072, 7.501, 0.39], ["Cu", 4.203, 0.982, 0.687], ["Cu", 4.903, 4.494, 0.698], ["Cu", 5.608, 7.989, 0.72], ["Cu", 2.445, 4.983, 1.041], ["Cu", 1.754, 1.465, 1.057], ["Cu", 3.151, 8.486, 1.081], ["Cu", 8.409, 1.96, 1.427], ["Cu", 9.817, 8.98, 1.45], ["Cu", 9.12, 5.475, 1.46], ["Cu", 5.961, 2.465, 1.767], ["Cu", 6.666, 5.964, 1.793], ["Cu", 7.363, 9.451, 1.803], ["Cu", 3.505, 2.953, 2.114], ["Cu", 4.193, 6.454, 2.124], ["Cu", 4.897, 9.949, 2.124], ["Cu", 1.039, 3.426, 2.46], ["Cu", 2.455, 10.452, 2.502], ["Cu", 1.745, 6.949, 2.522], ["Cu", 7.732, 3.942, 2.881], ["Cu", 7.005, 0.416, 2.907], ["Cu", 8.421, 7.426, 2.916], ["Cu", 4.546, 0.912, 3.137], ["Cu", 5.265, 4.436, 3.181], ["Cu", 5.939, 7.904, 3.217], ["Cu", 2.775, 4.909, 3.515], ["Cu", 2.127, 1.418, 3.571], ["Cu", 3.495, 8.412, 3.61], ["Cu", 8.749, 1.882, 3.94], ["Cu", 10.156, 8.923, 3.96], ["Cu", 9.459, 5.395, 4.003], ["Cu", 6.33, 2.422, 4.235], ["Cu", 7.022, 5.88, 4.312], ["Cu", 7.691, 9.366, 4.318], ["Cu", 5.241, 9.903, 4.631], ["Cu", 3.892, 2.952, 4.634], ["Cu", 4.471, 6.327, 4.637], ["Cu", 1.356, 3.341, 4.892], ["Cu", 2.838, 10.448, 4.977], ["Cu", 2.051, 6.863, 5.046], ["Cu", 7.373, 0.41, 5.428], ["Cu", 8.712, 7.386, 5.428], ["Cu", 8.059, 3.803, 5.447], ["Cu", 4.915, 0.868, 5.494], ["Cu", 6.182, 7.749, 5.643], ["Cu", 5.631, 4.421, 5.694], ["Cu", 2.889, 4.78, 6.003], ["Cu", 3.834, 8.294, 6.091], ["Cu", 2.637, 1.443, 6.096], ["Cu", 10.523, 8.848, 6.378], ["Cu", 9.68, 5.188, 6.659], ["Cu", 6.45, 2.361, 6.693], ["Cu", 7.16, 5.883, 7.004], ["Cu", 0.712, 2.592, 7.039], ["Cu", 7.597, 9.35, 7.057], ["Cu", 4.514, 5.965, 7.188], ["O", 9.324, 10.1, 7.327], ["O", 5.843, 8.657, 7.333], ["Cu", 1.147, 0.024, 7.368], ["O", 8.833, 6.964, 7.376], ["Cu", 4.254, 3.292, 7.381], ["O", 2.804, 8.606, 7.781], ["Cu", 4.645, 0.995, 7.822], ["Cu", 2.202, 6.701, 7.899], ["Cu", 7.923, 3.76, 7.991], ["Cu", 8.184, 1.194, 8.13], ["Cu", 2.24, 4.3, 8.363], ["Cu", 2.519, 1.799, 8.589], ["Cu", 5.208, 9.873, 8.76], ["Cu", 5.682, 7.331, 8.761], ["Cu", 5.841, 4.788, 8.846], ["Cu", 6.155, 2.353, 9.137], ["Cu", 8.901, 7.788, 9.161], ["Cu", 8.55, 10.309, 9.213], ["Cu", 9.321, 5.322, 9.308], ["Cu", 9.602, 2.809, 9.529], ["Cu", 3.354, 8.37, 9.656], ["Cu", 3.747, 5.849, 9.7], ["Cu", 0.88, 0.347, 9.752], ["Cu", 4.015, 3.337, 9.932], ["Cu", 4.387, 0.87, 10.22], ["Cu", 6.899, 8.857, 10.285], ["Cu", 7.228, 6.31, 10.316], ["Cu", 7.566, 3.866, 10.486], ["Cu", 7.89, 1.339, 10.629], ["Cu", 1.624, 6.856, 10.657], ["Cu", 10.338, 9.347, 10.663], ["Cu", 1.947, 4.366, 10.874], ["Cu", 2.284, 1.886, 11.108], ["Cu", 4.751, 9.875, 11.191], ["Cu", 5.103, 7.375, 11.205], ["Cu", 5.433, 4.873, 11.36], ["Cu", 5.796, 2.405, 11.59], ["Cu", 8.264, 10.404, 11.679], ["Cu", 8.647, 7.872, 11.686], ["Cu", 8.99, 5.393, 11.848], ["Cu", 9.307, 2.891, 12.039], ["Cu", 2.992, 8.392, 12.158], ["Cu", 0.525, 0.383, 12.167], ["Cu", 3.34, 5.9, 12.276], ["Cu", 3.691, 3.414, 12.476], ["Cu", 4.04, 0.909, 12.656], ["Cu", 6.508, 8.909, 12.722], ["Cu", 6.86, 6.416, 12.8], ["Cu", 7.211, 3.937, 12.975], ["Cu", 7.548, 1.433, 13.117], ["Cu", 10.011, 9.428, 13.18], ["Cu", 10.377, 6.929, 13.254], ["Cu", 1.6, 4.433, 13.425], ["Cu", 1.941, 1.933, 13.594], ["Cu", 4.395, 9.938, 13.666], ["Cu", 4.742, 7.433, 13.728], ["Cu", 5.095, 4.95, 13.885], ["Cu", 5.439, 2.458, 14.071], ["Cu", 7.908, 10.464, 14.151], ["Cu", 8.272, 7.952, 14.211], ["Cu", 8.62, 5.462, 14.376], ["Cu", 8.96, 2.969, 14.54], ["Cu", 0.19, 0.462, 14.635], ["Cu", 2.649, 8.468, 14.688], ["Cu", 2.993, 5.969, 14.827], ["Cu", 3.34, 3.476, 14.997], ["Cu", 3.694, 0.97, 15.122], ["Cu", 6.153, 8.974, 15.188], ["Cu", 6.507, 6.481, 15.307]], "upper_crystal": {"fills_the_heights_above_A": 15.391, "vectors_A": [[9.1162, 0.0, 0.0], [2.1037, 10.5187, 0.0], [0.3506, -2.5011, 0.1192]], "atoms_A": [["Cu", 6.503, 6.488, 15.331]]}}, "notes_on_the_results": {"doubts": ["The host has changed its form, which the added resistance includes. With the guests taken out again, r²SCAN relaxes it to 0.15 eV a repeat above the clean form, where it has 0.183 fΩ m² against the clean form's 0.196."]}, "run_times": ["search for the boundary's low forms, on the learned potentials NEP89, PET-MAD-XS and PET-MAD, 3 runs: 4,184 to 4,402 s each on 32 vCPUs (AMD EPYC).", "anneals by molecular dynamics, and relaxations with a learned potential, and not DFT (257 atoms): 374 s on one shared H100.", "r²SCAN relaxation of a form of the boundary, in our DFT code, 10 runs (257 to 259 atoms): 13 to 28 s each on one H200.", "r²SCAN single points of the grains' perfect crystals, in our DFT code, 2 runs (1 atoms): 8 to 14 s each on one H200.", "r²SCAN relaxation of the clean boundary, in our DFT code (249 atoms): 11 s on one H200.", "relaxations of the guest in the perfect crystal's holes, on the learned potential PET-MAD (145 atoms): 118 s on 16 vCPUs (AMD EPYC).", "r²SCAN relaxation of the guest in the perfect crystal, in our DFT code, 3 runs (144 to 145 atoms): 145 to 305 s each on 16 vCPUs (AMD EPYC).", "r²SCAN single point of the perfect supercell, in our DFT code (144 atoms): 45 s on 16 vCPUs (AMD EPYC).", "r²SCAN single point of the guest in the perfect crystal, in our DFT code (145 atoms): 108 s on one H200.", "r²SCAN single point of the perfect supercell, in our DFT code (144 atoms): 127 s on one H200.", "PBEsol relaxation of the bulk, in our DFT code (1 atoms): 6 s on 16 vCPUs (AMD EPYC).", "PBEsol single point of the guest in the perfect crystal, in our DFT code (145 atoms): 56 s on one H200.", "PBEsol single point of the perfect supercell, in our DFT code (144 atoms): 35 s on one H200.", "RPBE relaxation of the bulk, in our DFT code (1 atoms): 6 s on 16 vCPUs (AMD EPYC).", "RPBE single point of the guest in the perfect crystal, in our DFT code (145 atoms): 69 s on one H200.", "RPBE single point of the perfect supercell, in our DFT code (144 atoms): 41 s on one H200.", "r²SCAN single point of the bicrystal with its guests, in our DFT code (257 atoms): 101 s on one H200.", "PBEsol single point of the bicrystal with its guests, in our DFT code (257 atoms): 40 s on one H200.", "PBEsol single points of the grains' perfect crystals, in our DFT code (1 atoms): 14 s on one H200.", "RPBE single point of the bicrystal with its guests, in our DFT code (257 atoms): 59 s on one H200.", "RPBE single points of the grains' perfect crystals, in our DFT code (1 atoms): 12 s on one H200.", "r²SCAN single point of the bicrystal, in our DFT code (249 atoms): 128 s on one H200.", "PBEsol single point of the bicrystal, in our DFT code (249 atoms): 43 s on one H200.", "RPBE single point of the bicrystal, in our DFT code (249 atoms): 45 s on one H200.", "r²SCAN transmission in our DFT code, 3 runs (378 to 382 atoms): 236 to 261 s each on one H200.", "PBEsol transmission in our DFT code, 2 runs (378 to 382 atoms): 226 to 227 s each on one H200.", "LAK transmission in our DFT code, 2 runs (378 to 382 atoms): 260 to 264 s each on one H200.", "r²SCAN relaxation of the boundary with its guests taken out again, in our DFT code (249 atoms): 29 s on one H200."]}